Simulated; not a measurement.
{"formula": "NbCo4Ir", "space_group": "F-43m", "property": "optical response and colour of a metal", "method": {"name": "r²SCAN", "program": "dft", "known_error": "In our tests on 21 metals, its reflectance near 633 nm missed the measured one by 4 percentage points in the median, but by 19 to 28 in copper, TiN and AuAl₂, and in an earlier test by 38 in VN."}, "notes": ["The spectrum is that of independent particles, without local fields or spin–orbit coupling. The free electrons' damping isn't calculated, but taken as 0.1 eV. The transitions between bands are smeared by 0.1 eV, and their lifetimes, which would smooth peaks and dips, are left out.", "A reflectance is a flat surface's at normal incidence, and the colour is that of its mirror reflection in daylight. They and ε are means over polarisations. The film is free-standing and has that mean ε, and the sunlight is AM1.5G. The sphere is far smaller than the wavelength, and a value for a range is a mean over photon energy.", "These are the figures of the magnetic order that is given, and can change much with that order. The plasma energy and colour can be far off if the moments are false.", "The lowest plasmon is taken as the first energy at which ε₁ rises through zero with an ε₂ under 2, or under 5 if that zero is sharp. The strongest peak of energy loss can lie far higher. Over 8 eV ε₁ often grazes zero, so the plasmon can be many eV wide, and another zero could have counted. Its energy hasn't been tested against measurement.", "The remaining notes are on the crystal's structure and ground state.", "r²SCAN puts the magnetic metals Cr, Fe and Co too low in energy beside many of their compounds, so one that has been made can seem unstable, most of all where that element is among its competing phases.", "r²SCAN can give a metal moments that are too large, or that the real one lacks, and can choose the wrong order."], "values": {"unscreened_plasma_energy_of_free_electrons_eV": 2.95, "lowest_plasmon_eV": 10.44, "interband_onset_eV": null, "reflectance_percent": {"450 nm": 57, "550 nm": 56, "633 nm": 58, "650 nm": 59}, "permittivity_at_633_nm": {"ε1": -0.25, "ε2": 26}, "interband_ε2": {"0.5 eV": 110, "0.75 eV": 85, "1 eV": 63, "1.25 eV": 40, "1.5 eV": 37, "2 eV": 25, "3 eV": 21, "5 eV": 9.2}, "plasmonic_quality_−ε1/ε2_at_633_nm": 0.01, "colour_CIELAB": {"L*": 80, "a*": 0, "b*": -1, "C*": 1}, "sunlight_absorbed_by_an_opaque_piece_percent": 37, "daylight_through_a_10_nm_film_percent": 16, "absorption_of_a_small_sphere_in_water_um2_per_um3": {"400 to 700 nm": 10, "700 to 1350 nm": 3.6}, "mean_interband_ε2_from_800_to_2500_nm": 64}, "structure": {"cell": {"a": 6.674}, "sites": [["Nb", "4a", 0, 0, 0], ["Co", "16e", 0.6246, 0.6246, 0.6246], ["Ir", "4c", 0.25, 0.25, 0.25]], "relaxed_in": "r²SCAN", "starting_structure": "a calculated one from the Alexandria database"}, "ground_state": {"method": "r²SCAN", "program": "dft", "energy_above_hull_meV_per_atom": 16, "magnetic_order": "ferromagnetic"}, "notes_on_the_results": {"notes": ["The mean ε₁ first rises through zero at 0.23 eV, but with an ε₂ of 157 that is too damped to count as a plasmon. The lowest zero that is sharp, or has little loss, is the plasmon at 10.44 eV.", "The mean ε₂ of the transitions between bands is already over 1 at 0.3 eV, the lowest energy that is looked at, so no onset is given. A clear window, in which it stays under 1 just above the plasmon, is looked for only where the plasmon lies under 5 eV.", "The absorption of a small sphere of it in water has no strong, clear peak between 0.5 and 5 eV, but rises to 51 μm² per μm³ by 5 eV. The sphere's plasmon needs ε₁ near −3.5 and a small ε₂."]}, "run_times": {"this_property": ["r²SCAN single point with independent-particle optics (6 atoms, 11×11×11 k-mesh, 108 bands, k·p interpolation between the k-points, spin-polarised): 93 s on 4 vCPUs (AMD EPYC)."]}}